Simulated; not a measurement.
{"formula": "LuP3O9", "space_group": "Cc", "property": "electric field gradients and quadrupole couplings", "method": {"name": "r²SCAN", "program": "dft", "known_error": "In our tests on 74 crystals, 83 quadrupole couplings of various elements lay typically 10% from the measured ones, and within 25% four times in five, though small ones can be far off."}, "notes": ["The gradients are for atoms at rest. Vzz is the tensor's principal value of largest size. A coupling is the size of eQVzz/h, for the isotope's tabulated quadrupole moment Q (Stone, IAEA, INDC(NDS)-0833, 2021). A site's number counts its element's sites in the structure's order.", "Spin–orbit coupling is left out, which can move the gradients at and beside Lu. In our tests it moved some heavy elements' by next to nothing, and Bi's in Bi₂Se₃ by over half.", "The remaining notes are on the crystal's structure and ground state.", "A real form can lie above another if it is made at high pressure or temperature. DFT can also misrank two forms, as r²SCAN puts rutile above anatase, and hcp Co above bcc.", "The gap in r²SCAN is typically 20 to 30% too narrow, by our tests."], "caution": "Some of these results are doubtful; see the notes after them.", "values": {"sites": {"Lu1": {"Vzz_1e21_V_per_m2": 6.83, "asymmetry": 0.64, "isotope": "175Lu", "quadrupole_coupling_size_MHz": 576, "highest_NQR_line_MHz": 118}, "Lu2": {"Vzz_1e21_V_per_m2": -5.58, "asymmetry": 0.78, "isotope": "175Lu", "quadrupole_coupling_size_MHz": 471, "highest_NQR_line_MHz": 94.2}, "Lu3": {"Vzz_1e21_V_per_m2": -4.73, "asymmetry": 0.89, "isotope": "175Lu", "quadrupole_coupling_size_MHz": 399, "highest_NQR_line_MHz": 78.2}, "P1": {"Vzz_1e21_V_per_m2": -6.95, "asymmetry": 0.64}, "P2": {"Vzz_1e21_V_per_m2": -7.17, "asymmetry": 0.61}, "P3": {"Vzz_1e21_V_per_m2": -7.03, "asymmetry": 0.53}, "P4": {"Vzz_1e21_V_per_m2": -6.92, "asymmetry": 0.75}, "P5": {"Vzz_1e21_V_per_m2": -6.99, "asymmetry": 0.73}, "P6": {"Vzz_1e21_V_per_m2": -6.79, "asymmetry": 0.77}, "P7": {"Vzz_1e21_V_per_m2": -7.01, "asymmetry": 0.53}, "P8": {"Vzz_1e21_V_per_m2": -6.92, "asymmetry": 0.57}, "P9": {"Vzz_1e21_V_per_m2": -6.88, "asymmetry": 0.68}, "O1": {"Vzz_1e21_V_per_m2": 8.8, "asymmetry": 0.09, "Vzz_axis": "towards a neighbouring P", "isotope": "17O", "quadrupole_coupling_size_MHz": 5.45, "highest_NQR_line_MHz": 1.63}, "O2": {"Vzz_1e21_V_per_m2": 8.95, "asymmetry": 0.08, "Vzz_axis": "towards a neighbouring P", "isotope": "17O", "quadrupole_coupling_size_MHz": 5.54, "highest_NQR_line_MHz": 1.66}, "O3": {"Vzz_1e21_V_per_m2": 8.94, "asymmetry": 0.05, "Vzz_axis": "towards a neighbouring P", "isotope": "17O", "quadrupole_coupling_size_MHz": 5.53, "highest_NQR_line_MHz": 1.66}, "O4": {"Vzz_1e21_V_per_m2": 9.16, "asymmetry": 0.25, "Vzz_axis": "towards a neighbouring P", "isotope": "17O", "quadrupole_coupling_size_MHz": 5.67, "highest_NQR_line_MHz": 1.68}, "O5": {"Vzz_1e21_V_per_m2": 8.65, "asymmetry": 0.23, "Vzz_axis": "towards a neighbouring P", "isotope": "17O", "quadrupole_coupling_size_MHz": 5.35, "highest_NQR_line_MHz": 1.59}, "O6": {"Vzz_1e21_V_per_m2": 9.12, "asymmetry": 0.12, "Vzz_axis": "towards a neighbouring P", "isotope": "17O", "quadrupole_coupling_size_MHz": 5.64, "highest_NQR_line_MHz": 1.69}, "O7": {"Vzz_1e21_V_per_m2": 8.81, "asymmetry": 0.02, "Vzz_axis": "towards a neighbouring P", "isotope": "17O", "quadrupole_coupling_size_MHz": 5.46, "highest_NQR_line_MHz": 1.64}, "O8": {"Vzz_1e21_V_per_m2": 9.04, "asymmetry": 0.09, "Vzz_axis": "towards a neighbouring P", "isotope": "17O", "quadrupole_coupling_size_MHz": 5.6, "highest_NQR_line_MHz": 1.68}, "O9": {"Vzz_1e21_V_per_m2": 9.05, "asymmetry": 0.05, "Vzz_axis": "towards a neighbouring P", "isotope": "17O", "quadrupole_coupling_size_MHz": 5.6, "highest_NQR_line_MHz": 1.68}, "O10": {"Vzz_1e21_V_per_m2": 14.9, "asymmetry": 0.21, "Vzz_axis": "at 15° to its shortest bond (to P)", "isotope": "17O", "quadrupole_coupling_size_MHz": 9.25, "highest_NQR_line_MHz": 2.75}, "O11": {"Vzz_1e21_V_per_m2": 14.5, "asymmetry": 0.34, "Vzz_axis": "at 18° to its shortest bond (to P)", "isotope": "17O", "quadrupole_coupling_size_MHz": 8.99, "highest_NQR_line_MHz": 2.64}, "O12": {"Vzz_1e21_V_per_m2": 14.5, "asymmetry": 0.38, "Vzz_axis": "at 21° to its shortest bond (to P)", "isotope": "17O", "quadrupole_coupling_size_MHz": 8.99, "highest_NQR_line_MHz": 2.63}, "O13": {"Vzz_1e21_V_per_m2": 13.9, "asymmetry": 0.38, "Vzz_axis": "at 23° to its shortest bond (to P)", "isotope": "17O", "quadrupole_coupling_size_MHz": 8.59, "highest_NQR_line_MHz": 2.51}, "O14": {"Vzz_1e21_V_per_m2": 13.8, "asymmetry": 0.39, "Vzz_axis": "at 22° to its shortest bond (to P)", "isotope": "17O", "quadrupole_coupling_size_MHz": 8.56, "highest_NQR_line_MHz": 2.5}, "O15": {"Vzz_1e21_V_per_m2": 13.6, "asymmetry": 0.41, "Vzz_axis": "at 24° to its shortest bond (to P)", "isotope": "17O", "quadrupole_coupling_size_MHz": 8.44, "highest_NQR_line_MHz": 2.46}, "O16": {"Vzz_1e21_V_per_m2": 14.3, "asymmetry": 0.4, "Vzz_axis": "at 21° to its shortest bond (to P)", "isotope": "17O", "quadrupole_coupling_size_MHz": 8.87, "highest_NQR_line_MHz": 2.59}, "O17": {"Vzz_1e21_V_per_m2": 14.7, "asymmetry": 0.26, "Vzz_axis": "at 18° to its shortest bond (to P)", "isotope": "17O", "quadrupole_coupling_size_MHz": 9.12, "highest_NQR_line_MHz": 2.7}, "O18": {"Vzz_1e21_V_per_m2": 14.6, "asymmetry": 0.27, "Vzz_axis": "at 18° to its shortest bond (to P)", "isotope": "17O", "quadrupole_coupling_size_MHz": 9.01, "highest_NQR_line_MHz": 2.67}, "O19": {"Vzz_1e21_V_per_m2": 9.05, "asymmetry": 0.12, "Vzz_axis": "towards a neighbouring P", "isotope": "17O", "quadrupole_coupling_size_MHz": 5.6, "highest_NQR_line_MHz": 1.68}, "O20": {"Vzz_1e21_V_per_m2": 8.83, "asymmetry": 0.07, "Vzz_axis": "towards a neighbouring P", "isotope": "17O", "quadrupole_coupling_size_MHz": 5.46, "highest_NQR_line_MHz": 1.64}, "O21": {"Vzz_1e21_V_per_m2": 8.77, "asymmetry": 0.12, "Vzz_axis": "towards a neighbouring P", "isotope": "17O", "quadrupole_coupling_size_MHz": 5.43, "highest_NQR_line_MHz": 1.62}, "O22": {"Vzz_1e21_V_per_m2": 9.0, "asymmetry": 0.1, "Vzz_axis": "towards a neighbouring P", "isotope": "17O", "quadrupole_coupling_size_MHz": 5.57, "highest_NQR_line_MHz": 1.67}, "O23": {"Vzz_1e21_V_per_m2": 9.02, "asymmetry": 0.14, "Vzz_axis": "towards a neighbouring P", "isotope": "17O", "quadrupole_coupling_size_MHz": 5.59, "highest_NQR_line_MHz": 1.67}, "O24": {"Vzz_1e21_V_per_m2": 8.71, "asymmetry": 0.27, "Vzz_axis": "towards a neighbouring P", "isotope": "17O", "quadrupole_coupling_size_MHz": 5.39, "highest_NQR_line_MHz": 1.6}, "O25": {"Vzz_1e21_V_per_m2": 8.84, "asymmetry": 0.14, "Vzz_axis": "towards a neighbouring P", "isotope": "17O", "quadrupole_coupling_size_MHz": 5.47, "highest_NQR_line_MHz": 1.64}, "O26": {"Vzz_1e21_V_per_m2": 8.95, "asymmetry": 0.06, "Vzz_axis": "towards a neighbouring P", "isotope": "17O", "quadrupole_coupling_size_MHz": 5.54, "highest_NQR_line_MHz": 1.66}, "O27": {"Vzz_1e21_V_per_m2": 8.83, "asymmetry": 0.17, "Vzz_axis": "towards a neighbouring P", "isotope": "17O", "quadrupole_coupling_size_MHz": 5.46, "highest_NQR_line_MHz": 1.63}}}, "structure": {"cell": {"a": 13.973, "b": 20.048, "c": 9.985, "beta": 127.2}, "sites": [["Lu", "4a", 0, 0.0771, 0], ["Lu", "4a", 0.0012, 0.4103, 0.9981], ["Lu", "4a", 0.4836, 0.2567, 0.9607], ["P", "4a", 0.1416, 0.1358, 0.8226], ["P", "4a", 0.1419, 0.1968, 0.3082], ["P", "4a", 0.1519, 0.4709, 0.8345], ["P", "4a", 0.226, 0.3618, 0.701], ["P", "4a", 0.2552, 0.307, 0.2568], ["P", "4a", 0.2618, 0.0283, 0.7744], ["P", "4a", 0.3361, 0.1367, 0.6443], ["P", "4a", 0.3442, 0.2002, 0.1424], ["P", "4a", 0.3492, 0.4682, 0.6607], ["O", "4a", 0.0409, 0.2241, 0.303], ["O", "4a", 0.0554, 0.102, 0.8414], ["O", "4a", 0.0629, 0.459, 0.8678], ["O", "4a", 0.0923, 0.1683, 0.6587], ["O", "4a", 0.1114, 0.162, 0.1551], ["O", "4a", 0.1265, 0.475, 0.2152], ["O", "4a", 0.1343, 0.3287, 0.1069], ["O", "4a", 0.1316, 0.3149, 0.5751], ["O", "4a", 0.1433, 0.0023, 0.1428], ["O", "4a", 0.1704, 0.4019, 0.7759], ["O", "4a", 0.2135, 0.1465, 0.4616], ["O", "4a", 0.215, 0.1897, 0.9676], ["O", "4a", 0.2411, 0.2528, 0.3618], ["O", "4a", 0.2469, 0.0854, 0.8718], ["O", "4a", 0.244, 0.4154, 0.5993], ["O", "4a", 0.2818, 0.48, 0.0095], ["O", "4a", 0.3106, 0.0656, 0.6861], ["O", "4a", 0.3231, 0.2694, 0.1967], ["O", "4a", 0.3404, 0.3585, 0.3768], ["O", "4a", 0.3448, 0.3344, 0.842], ["O", "4a", 0.3491, 0.188, 0.7621], ["O", "4a", 0.3599, 0.0156, 0.4058], ["O", "4a", 0.372, 0.1475, 0.2662], ["O", "4a", 0.3815, 0.499, 0.3167], ["O", "4a", 0.4365, 0.13, 0.6322], ["O", "4a", 0.4341, 0.2124, 0.1111], ["O", "4a", 0.4495, 0.4385, 0.6675]], "relaxed_in": "r²SCAN", "starting_structure": "a measured one from the Crystallography Open Database"}, "ground_state": {"method": "r²SCAN", "program": "dft", "energy_above_hull_meV_per_atom": 7, "magnetic_order": "none"}, "notes_on_the_results": {"notes": ["By Löwdin's projections, O10's p orbital along the axis of Vzz holds 1.48 electrons, and the two across it 1.82 each on average; O17's p orbital along the axis of Vzz holds 1.48 electrons, and the two across it 1.82 each on average; O18's p orbital along the axis of Vzz holds 1.48 electrons, and the two across it 1.82 each on average. These counts move charge from anions to cations, so they compare only between sites with like neighbours, and to about 0.03 electron. In our tests such counts followed large changes of a gradient, but not always those of about 10%.", "Where the asymmetry is near 1, Vzz's sign and axis say little.", "The remaining notes are on the crystal's structure and ground state.", "The crystal lies 7 meV per atom above another structure of this formula, one from the Materials Project in space group P2_1/m."]}, "run_times": {"this_property": ["r²SCAN single point with electric field gradients (78 atoms, 36 k-points): 2.1 min on 16 vCPUs (Intel Xeon).", "r²SCAN single point (78 atoms, 36 k-points): 3.4 min on 16 vCPUs (Intel Xeon).", "Together these used 88 vCPU-minutes."]}}